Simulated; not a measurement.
{"formula": "Ag3AuSe2", "space_group": "I4_132", "property": "point defect", "of": {"defect": "Au on Ag's site"}, "method": {"name": "HSE06 supercell at one k-point, with the atoms held where r²SCAN left them after a search in PBEsol, and corrected for its size", "program": "VASP 6.6.1, with our DFT code for the band gap and the permittivities, and pydefect 0.10.1 for the correction"}, "notes": ["Charges from +2 to −2 were calculated, in a supercell of 48 atoms whose images lie 10.0 Å apart. There, at one mean-value k-point, away from Γ, VASP relaxed 15 defect structures with PBEsol, and then, with r²SCAN, the best at each charge that the defect held. A relaxation stops, often at its first step in the second functional, once it is predicted to gain under 4 meV more in the first or 8 meV in the second, and that gain is counted. One that runs out of steps may have up to 50 meV left. The size correction (after Kumagai and Oba) uses a static permittivity of 21, from our DFT code's perturbation theory with r²SCAN. That functional gives this crystal a direct gap of only 0.43 eV, so the permittivity is a rough one, from a coarse k-mesh that avoids the points of high symmetry.", "Where Au has a partly filled d or f shell, its levels are less sure, since its structures and spins come from semilocal functionals, and a hybrid too can misplace such a shell.", "An electron that might trap itself beside it wasn't sought. Only the nearest neighbours are listed, so longer bonds may be left out.", "The remaining notes are on the crystal's structure and ground state.", "r²SCAN puts Cu's and Ag's filled d levels too high, so such a compound's gap is typically 0.6 to 1.1 eV too narrow, and can close."], "caution": "The crystal's structure or ground state is in some doubt; see the notes after the results.", "structure": {"cell": {"a": 10.036}, "sites": [["Ag", "24f", 0.3708, 0, 0.25], ["Au", "8a", 0.125, 0.125, 0.125], ["Se", "16e", 0.2675, 0.2675, 0.2675]], "relaxed_in": "r²SCAN", "starting_structure": "a measured one from the Crystallography Open Database"}, "values": {"host_band_gap_eV": 0.89, "stable_charges": [0], "transition_levels": []}, "ground_state": {"method": "r²SCAN", "program": "our DFT code", "energy_above_hull_meV_per_atom": 0, "magnetic_order": "none"}, "notes_on_the_results": {"notes": ["VASP then ran HSE06 on one of the defect's structures and on the perfect cell, with the atoms held. Those are the states that were stable in r²SCAN or might become so, with any other spin that lay lowest in PBEsol but that neither of the two could hold, and the hybrid hasn't tested any other charge. The valence-band top is the perfect cell's highest level, moved by r²SCAN's step from its k-point to the true top, and the gap of 0.9 eV is HSE06's by our DFT code. These values leave out spin–orbit coupling, which widens the ground state's gap by 0.02 eV.", "The defect is neutral at every Fermi level, with no level found in the gap. No positive state was found to be stable in the gap. No negative state was found to be stable in the gap.", "Counting from the valence-band top, the study from r²SCAN's energies, in the same gap, has no level in the gap.", "At a charge of 0, it has 4 Se at 2.67 to 3.04 Å, 4 Ag at 3.01 to 3.15 Å and 2 Au at 3.04 to 3.07 Å, where Ag had 4 Se at 2.76 to 2.88 Å, 4 Ag at 3.04 to 3.11 Å and 2 Au at 3.04 Å.", "The remaining notes are on the crystal's structure and ground state.", "The ground state's band edges weren't searched for again with spin–orbit coupling, so its gap with that may be too wide."], "on_the_method": {"known_error": "This sort of defect wasn't checked systematically, but donors' levels deeper than 0.1 eV were 0.3 eV from measured ones on average, and anion vacancies' 0.5 eV."}}, "run_times": {"this_property": ["Our DFT code, HSE06 single point, 2 runs (24 atoms, 3×3×3 k-mesh): 1.7 min each on 16 vCPUs (AMD EPYC).", "Our DFT code, r²SCAN single point with band energies (24 atoms, 32 k-points, bands at 4 k-points): 22 s on 4 vCPUs (AMD EPYC).", "Our DFT code, r²SCAN DFPT permittivity and Born charges with their ground state (24 atoms, 3×3×3 k-mesh): 12 min on 16 vCPUs (AMD EPYC).", "Our DFT code, r²SCAN DFPT Γ-point phonons with their ground state (24 atoms, 3×3×3 k-mesh): 35 min on 16 vCPUs (AMD EPYC).", "pydefect, finite-size charge corrections, 12 runs: 2 to 4 s each on 4 vCPUs, summing to 29 s.", "Its runs, timed or not, include those on the perfect crystal, and the semilocal search for the defect's structures."]}}